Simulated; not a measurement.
{"formula": "BaYFe2O5", "space_group": "P4/mmm", "property": "lattice thermal conductivity", "of": {"temperature_K": 300}, "method": {"name": "harmonic phonons by finite displacements in r²SCAN+U", "program": "Our DFT code for the forces and phonopy 4.13 for the interpolation, with our own scripts for the force constants and sums", "known_error": "In our tests of r²SCAN, 11 of 136 crystals with a measured structure had an imaginary mode, and in 7 crystals whose lowest mode was at 20i to 73i cm⁻¹, VASP's lay within 9 cm⁻¹ of it."}, "notes": ["The remaining notes are on the crystal's structure and ground state.", "A measured crystal that otherwise matches it is reported with a distortion to a lower symmetry, which the calculated one lacks.", "In our tests on oxides, the gap in r²SCAN with a U missed measured ones by 0.5 eV on average, and was about as often too wide as too narrow.", "r²SCAN+U can choose the wrong magnetic order, or give one to a crystal that really has none."], "caution": "Some of these results are doubtful; see the notes after them.", "structure": {"cell": {"a": 3.931, "c": 7.463}, "sites": [["Ba", "1a", 0, 0, 0], ["Y", "1b", 0, 0, 0.5], ["Fe", "2h", 0.5, 0.5, 0.2726], ["O", "1c", 0.5, 0.5, 0], ["O", "4i", 0, 0.5, 0.312]], "relaxed_in": "r²SCAN+U (U = 2.5 eV on Fe)", "starting_structure": "a calculated one from the Materials Project"}, "values": {"conductivity_W_per_m_K": null}, "ground_state": {"method": "r²SCAN+U", "program": "our DFT code", "energy_above_hull_meV_per_atom": 36, "magnetic_order": "antiferromagnetic"}, "notes_on_the_results": {"notes": ["No conductivity was calculated, since the Boltzmann equation needs every phonon to be real.", "There are imaginary modes at 4 of the 7 wavevectors that were calculated. The lowest calculated mode is 426i cm⁻¹ at M. It has 72% of its kinetic energy on O and 28% on Fe, and moves the atoms mostly along c. O moves furthest. So the crystal, as calculated, would distort at 0 K.", "In a magnet with a gap, an imaginary mode of over half the spectrum's highest frequency may mean that the electrons' calculated state is itself unstable, or nearly so, to another order of charges or orbitals. Its size may then be far off, and it needn't show that the real crystal distorts.", "The remaining notes are on the crystal's structure and ground state.", "Another structure of this formula, one from the Materials Project in space group Pmma, lies 17 meV per atom below the crystal.", "The lowest calculated mixture of competing phases rests on the fitted energy of Fe, with which that metal's compounds are usually off by 0.1 eV for each of its atoms, and seldom by over 0.3. Alloys and other metal-rich compounds of Fe are left out in r²SCAN+U, and one of them might lower the mixture."]}, "run_times": {"this_property": ["Our DFT code, r²SCAN+U single point (18 atoms, 128 k-points, spin-polarised): 1.8 min on 4 vCPUs (Intel Xeon).", "Our DFT code, r²SCAN+U single point, 38 runs (spin-polarised): from 33 s (18 atoms, 128 k-points) to 1.7 min (36 atoms, 64 k-points) on 16 vCPUs (AMD EPYC), summing to 43 min.", "Our DFT code, PBEsol+U single point, 3 runs (18 atoms, spin-polarised): from 13 s (36 k-points) to 36 s (256 k-points) on 4 vCPUs (AMD EPYC), summing to 80 s.", "Our DFT code, PBEsol+U relaxation (18 atoms, 100 k-points, spin-polarised, 6 steps): 14 s on 16 vCPUs (AMD EPYC).", "Our DFT code, PBEsol+U single point with band energies (18 atoms, 200 k-points, bands at 61 k-points, spin-polarised): 22 s on 16 vCPUs (AMD EPYC).", "Our DFT code, PBEsol+U single point with band energies, 3 runs (18 atoms, 200 k-points, spin-polarised): from 24 s (bands at 17 k-points) to 34 s (bands at 5 k-points) on 4 vCPUs (AMD EPYC), summing to 89 s.", "Our DFT code, PBEsol+U DFPT permittivity and Born charges with their ground state (18 atoms, 200 k-points, 800-point k-mesh for the field's response in a reduced basis, spin-polarised): 7.5 min on 16 vCPUs (AMD EPYC).", "phonopy, phonon spectrum and thermal properties from given force constants (9 atoms): 2 s on 4 vCPUs (Intel Xeon).", "phonopy, phonon density of states from given force constants (9 atoms): 1 s on 4 vCPUs (Intel Xeon).", "Together these used 14 vCPU-hours."]}}